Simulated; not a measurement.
{"formula": "K2UW2O10", "space_group": "Pnma", "property": "effective masses", "method": {"name": "r²SCAN without spin–orbit coupling or phonons, as the bare bands' conductivity masses, averaged over each edge's carriers at 300 K", "program": "The DFT code and BoltzTraP2 26.3.1"}, "notes": ["A carrier's mass is the harmonic mean over directions.", "The distance to the next band is the least at one k-point, among the states within 0.1 eV of the edge.", "Values are capped at 50 mₑ. A heavier mass is only rough, and the interpolation's noise can make it far too light.", "In reality an actinide's 5f bands are much changed by spin–orbit coupling and by correlation, which are left out, so the figures for any edge that is made of them are only a rough guide.", "Coordinates of k are in the reciprocal axes of the conventional cell.", "The remaining notes are on the crystal's structure and ground state.", "Where empty 5f levels set the gap, that in r²SCAN can be far narrower than a hybrid functional's, and we haven't tested it against measurement.", "With spin–orbit coupling a gap in r²SCAN is usually too narrow, so it needn't be nearer the real one than the gap without."], "caution": "Some of these results are doubtful; see the notes after them.", "values": {"electron_mass_mₑ": 11, "electron_masses_by_direction_mₑ": {"along b": 4.2, "along c": 28, "along a": "over 50"}, "electron_density_of_states_mass_mₑ": 12, "effective_density_of_conduction_states_at_300_K_per_cm3": 1.1e+21, "conduction_bottom_at": "Γ", "distance_to_the_next_conduction_band_eV": 0.0, "hole_mass_mₑ": 4.7, "hole_masses_by_direction_mₑ": {"along c": 2.7, "along b": 3.9, "along a": "over 50"}, "hole_density_of_states_mass_mₑ": 6.8, "effective_density_of_valence_states_at_300_K_per_cm3": 4.5e+20, "valence_top_at": "zone-boundary point k = (0.5, 0, 0.5)", "distance_to_the_next_valence_band_eV": 0.0}, "structure": {"cell": {"a": 14.103, "b": 7.577, "c": 8.622}, "sites": [["K", "4c", 0.1949, 0.25, 0.1519], ["K", "4c", 0.2821, 0.25, 0.6706], ["U", "4c", 0.4957, 0.25, 0.0261], ["W", "8d", 0.0734, 0.502, 0.855], ["O", "4c", 0.0809, 0.25, 0.8676], ["O", "4c", 0.1223, 0.25, 0.4423], ["O", "4c", 0.3693, 0.25, 0.9894], ["O", "4c", 0.4635, 0.25, 0.3124], ["O", "8d", 0.0161, 0.0281, 0.651], ["O", "8d", 0.0769, 0.534, 0.0655], ["O", "8d", 0.1926, 0.5307, 0.8099]], "relaxed_in": "r²SCAN", "starting_structure": "a measured one from the Crystallography Open Database"}, "ground_state": {"method": "r²SCAN", "program": "dft", "energy_above_hull_meV_per_atom": 0, "magnetic_order": "none"}, "notes_on_the_results": {"notes": ["Electrons, whose edge lies at Γ: 4.21 mₑ along b, 27.5 along c and 4000 along a, with a harmonic mean of 10.9. Their density-of-states mass, with all bands and valleys, is 12.1 mₑ. At the edge's own wavevector, the next band lies 0.01 eV higher. Among the states within 0.1 eV of the edge, that vertical distance falls to zero.", "Holes, whose edge lies at the zone-boundary point k = (0.5, 0, 0.5): 2.74 mₑ along c, 3.90 along b and 91 along a, with a harmonic mean of 4.75. Their density-of-states mass, with all bands and valleys, is 6.84 mₑ. Two bands meet at the edge, to within 5 meV.", "The remaining notes are on the crystal's structure and ground state.", "The ground state's band edges weren't searched for again with spin–orbit coupling, so its gap with that may be too wide."], "on_the_method": {"known_error": "We have no test on bands as narrow as its electrons' and holes', whose masses depend strongly on the functional, and whose real carriers often hop as small polarons."}}, "run_times": {"this_property": ["r²SCAN single point with band energies, 5 runs (60 atoms, 12 k-points): from 26 s (bands at 20 k-points) to 4.0 min (bands at 320 k-points) on 16 vCPUs (AMD EPYC), summing to 9.5 min.", "BoltzTraP2, band interpolation and Boltzmann transport (60 atoms, 20 bands, 176 irreducible k-points): 5 s on 4 vCPUs (AMD EPYC).", "Together these used 2.5 vCPU-hours."]}}